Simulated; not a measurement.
{"formula": "WFe4Pd", "space_group": "F-43m", "property": "electric field gradients and quadrupole couplings", "method": {"name": "r²SCAN", "program": "dft", "known_error": "In our tests on 74 crystals, none a known magnet or with a U, 83 quadrupole couplings lay typically 10% from the measured ones, but small ones can be far off, and in four salts with nearly degenerate d orbitals Fe's Mössbauer splittings were mostly 1.6 to 3 times too large."}, "notes": ["The gradients are for atoms at rest. Vzz is the tensor's principal value of largest size.", "Spin–orbit coupling is left out, which can move the gradients at and beside W. In our tests it moved some heavy elements' by next to nothing, and Bi's in Bi₂Se₃ by over half.", "The gradients are those of the magnetic state, whose order, uneven filling of the orbitals or slight distortion can give a site a gradient or an asymmetry that the structure's symmetry forbids. Where it makes a site's atoms differ, the largest is given.", "The remaining notes are on the crystal's structure and ground state.", "r²SCAN puts the magnetic metals Cr, Fe and Co too low in energy beside many of their compounds, so one that has been made can seem unstable, most of all where that element is among its competing phases.", "The magnetic orders were compared without spin–orbit coupling, which is strong on W, and can change which is lowest.", "r²SCAN can give a metal moments that are too large, or that the real one lacks, and can choose the wrong order."], "structure": {"cell": {"a": 6.727}, "sites": [["W", "4a", 0, 0, 0], ["Fe", "16e", 0.6259, 0.6259, 0.6259], ["Pd", "4c", 0.25, 0.25, 0.25]], "relaxed_in": "r²SCAN", "starting_structure": "a calculated one from the Alexandria database"}, "values": {"sites": {"W": {"Vzz_1e21_V_per_m2": 0.0}, "Fe": {"Vzz_1e21_V_per_m2": -7.09, "asymmetry": 0.0, "Vzz_axis": "along ⟨111⟩"}, "Pd": {"Vzz_1e21_V_per_m2": 0.0}}}, "ground_state": {"method": "r²SCAN", "program": "dft", "energy_above_hull_meV_per_atom": 158, "magnetic_order": "ferrimagnetic"}, "notes_on_the_results": {"notes": ["Among the atoms of Fe, Vzz lies along 4 different directions.", "By Löwdin's projections, Fe's d orbitals hold 6.77 electrons, and dxy + dx²−y² − (dxz + dyz)/2 − dz² is −0.17, with z along the axis of Vzz. These counts move charge from anions to cations, so they compare only between sites with like neighbours, and to about 0.03 electron. A positive imbalance makes Vzz more positive, but uneven p orbitals, which aren't counted, often outweigh it."]}, "run_times": {"this_property": ["r²SCAN single point with electric field gradients, 2 runs (6 atoms, spin-polarised): 50 s (14×14×14 k-mesh) and 81 s (17×17×17 k-mesh) on 4 vCPUs (AMD EPYC).", "r²SCAN single point (6 atoms, 11×11×11 k-mesh, spin-polarised): 55 s on 4 vCPUs (AMD EPYC).", "Together these used 12 vCPU-minutes."]}}